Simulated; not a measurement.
{"formula": "CoRhTe4", "space_group": "P2/m", "property": "electric field gradients and quadrupole couplings", "method": {"name": "r²SCAN+rVV10", "program": "dft", "known_error": "In our tests on 74 crystals, 83 quadrupole couplings of various elements lay typically 10% from the measured ones, and within 25% four times in five, though small ones can be far off."}, "notes": ["The gradients are for atoms at rest. Vzz is the tensor's principal value of largest size. A coupling is the size of eQVzz/h, for the isotope's tabulated quadrupole moment Q (Stone, IAEA, INDC(NDS)-0833, 2021). A site's number counts its element's sites in the structure's order.", "Spin–orbit coupling is left out, which can move the gradients at and beside Te. In our tests it moved some heavy elements' by next to nothing, and Bi's in Bi₂Se₃ by over half."], "caution": "Some of these results are doubtful; see the notes after them.", "values": {"sites": {"Co": {"Vzz_1e21_V_per_m2": 1.95, "asymmetry": 0.35, "Vzz_axis": "at 45° to its shortest bond (to Te)", "isotope": "59Co", "quadrupole_coupling_size_MHz": 19.8, "highest_NQR_line_MHz": 4.19}, "Rh": {"Vzz_1e21_V_per_m2": 1.47, "asymmetry": 0.36}, "Te1": {"Vzz_1e21_V_per_m2": 5.31, "asymmetry": 0.57}, "Te2": {"Vzz_1e21_V_per_m2": -5.89, "asymmetry": 0.62}}}, "structure": {"cell": {"a": 5.494, "b": 3.819, "c": 6.667, "beta": 90.35}, "sites": [["Co", "1a", 0, 0, 0], ["Rh", "1f", 0, 0.5, 0.5], ["Te", "2m", 0.2507, 0, 0.3227], ["Te", "2n", 0.2399, 0.5, 0.844]], "relaxed_in": "r²SCAN+rVV10", "starting_structure": "a calculated one from the Alexandria database"}, "ground_state": {"method": "r²SCAN+rVV10", "program": "dft", "energy_above_hull_meV_per_atom": 34, "magnetic_order": "none"}, "notes_on_the_results": {"notes": ["By Löwdin's projections, Co's d orbitals hold 7.99 electrons, and dxy + dx²−y² − (dxz + dyz)/2 − dz² is +0.04, with z along the axis of Vzz. These counts move charge from anions to cations, so they compare only between sites with like neighbours, and to about 0.03 electron. A positive imbalance makes Vzz more positive, but uneven p orbitals, which aren't counted, often outweigh it.", "At Rh, Te1 and Te2, a coarser mesh of k-points may change the gradient by up to a quarter, or by 0.04 × 10²¹ V/m² where it is small.", "The remaining notes are on the crystal's structure and ground state.", "Another structure of this formula, one built by analogy with a form of CoRhS₄, in space group P2_1/c, lies 28 meV per atom below the crystal."]}, "run_times": {"this_property": ["r²SCAN+rVV10 single point with electric field gradients, 2 runs (6 atoms): 15 s (1,296 k-points) and 28 s (2,772 k-points) on 16 vCPUs (AMD EPYC).", "r²SCAN+rVV10 single point (6 atoms, 660 k-points): 12 s on 16 vCPUs (AMD EPYC).", "Together these used 15 vCPU-minutes."]}}